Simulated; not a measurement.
{"property": "XPS core-level shifts at a defect", "host": "bulk 2H-MoS₂", "formula": "MoS2", "space_group": "P6_3/mmc", "defect": "C on a site of S next to C on a site of S", "symbol": "C_S–C_S(-2)", "charge": -2, "series": ["Core-level shifts of C in bulk 2H-MoS₂", "Core-level shifts of the host's atoms around a guest on a site of S next to C on a site of S in bulk 2H-MoS₂"], "method": "Every value is calculated by DFT, and not measured, in the plane-wave PAW program VASP 6.6.1. The cell has 120 sites, on the measured lattice (Physical Review B 65, 0921051, 2002), with one mean-value k-point, a cutoff of 410 eV and the PAW files C, Mo_sv and S_GW. The start is the lowest state of this charge in an earlier search of many sites, shapes and spins, in r²SCAN and HSE06. Its relaxation is in the meta-GGA r²SCAN, as a closed shell. That state's bonds, charges and core levels are used to choose at most three atoms, within 5.5 Å of the defect. On that structure, r²SCAN, the screened hybrid HSE06 and the GGA PBEsol give each one's binding energy as the difference of two total energies (ΔSCF), without and with a whole core hole. Its electron leaves the cell, the valence electrons relax, and the atoms and the other core electrons are held. The hole has no spin, and there is no spin–orbit coupling. Such an energy holds a constant of the PAW file, so only its shift is given, from a reference in the same supercell. Our own code aligns each cell with the perfect one by its far atoms' core levels, and takes out the potential of a charged defect's images, as Kumagai and Oba's point charges (Phys. Rev. B 89, 195205) in the crystal's calculated static permittivity. Bader charges are from critic2, with the smooth valence density summed in the whole density's basins, so they can differ from all-electron ones. The warm-ups start from neutral atoms' density, which in a charged cell draws a harmless warning from VASP's mixer (BRMIX).", "definitions": "A positive shift is to a higher binding energy. It's that between two peaks of one sample, with one Fermi level, in the limit of few defects. A defect that moves the Fermi level also moves all the peaks together, which isn't counted. A charged defect's own potential is counted, with no screening by free carriers or by a nearby defect of the other sign. The initial-state part is from the Kohn–Sham core level in the ground state, and the screening part is the rest, which is negative where the electrons screen the hole better than at the reference. The final state is the one that an SCF with a closed shell reached, and there are no satellites, widths or intensities. Few atoms lie beside a dilute defect, so a shift doesn't show that its peak could be seen. A small v is a vacancy.", "lab_check": "This method missed its lab check, whose mark was a mean miss of 25%. On 36 shifts of a host's atom with one or two known bonds changed, r²SCAN's mean miss was 0.63 eV, or 56% of the measured shifts' mean size (59% in HSE06 and 52% in PBEsol). Of the 34 that were measured at 0.3 eV or more, it gave 33 the right sign and 1 almost no shift, but it gave the smaller shift of Si–H in silicon the wrong sign. All are lines of O, C, Si, Ge or As, so no metal's line was checked, and none was measured at a lone defect in a bulk crystal. They are of the same bond at a surface, at an interface or in a film, where its strain, screening and charge differ. Our shift was too large in 13 of the 14 where our defect was charged (mostly O–H), and too small in 15 of the 22 where it was neutral. On 6 shifts between two forms of a guest, mostly in heavily doped or implanted samples, r²SCAN's mean miss was 2.55 eV (89%), with every sign right. Most of that miss is from two shifts in SiO₂ between forms of opposite charge, which it made about 2.5 times too large.", "known_error": "In our tests in r²SCAN, a cell about twice as large moved 35 shifts at 16 charged defects by a mean 0.02 eV (1.5% of their mean size) and at most 0.08, and 12 shifts at 6 neutral ones by a mean 0.04 eV (6%) and at most 0.15, at a deep defect in silicon. A cutoff of 600 eV with harder PAW files for the light elements moved 20 shifts by a mean 0.01 eV (0.7%). Like atoms' core levels in the perfect cells differ by up to 0.04 eV, and mostly by under 0.01, so a shift of under 0.1 eV means little. Searching 61 defects again, with three times the random moves, found a lower state at 7 of their 183 stable charges (4%).", "notes": ["In our test on one pair of gas molecules, the frozen core of this PAW file for Mo made the Mo 3d shift 7% larger than all-electron ΔSCF's in PySCF.", "In our tests on a few gas molecules, the frozen core of this PAW file for S made S 2p shifts about 6% larger than all-electron ΔSCF's in PySCF."], "lines": [{"line": "C 1s", "atom": "C1", "which": "the defect's own C", "neighbours_in_r²SCAN": "1 C at 1.66 Å and 3 Mo at 2.03 Å", "Bader_charge_in_r²SCAN_e": -0.83, "against": "the line of C_S(-2) in the same crystal", "shift_eV": {"r²SCAN": 0.69, "HSE06": 0.68, "PBEsol": 0.61}, "agreement_between_methods": "The three methods agree on the sign. They span 0.08 eV, or 12% of their mean size.", "parts_in_r²SCAN_eV": {"initial_state": 0.33, "screening": 0.36}, "alignment_and_images_included_in_r²SCAN_eV": -0.09, "reference_sites_in_r²SCAN": [{"neighbours": "3 Mo at 2.02 to 2.03 Å", "Bader_charge_e": -0.96}]}, {"line": "Mo 3d", "atom": "Mo4", "which": "the Mo whose bonds the defect changes most, or one of several such, which is on or near a site of its own, 2.0 Å from the nearest part of the defect", "neighbours_in_r²SCAN": "2 C at 2.03 Å and 4 S at 2.39 Å", "Bader_charge_in_r²SCAN_e": 1.38, "against": "the line of Mo in the perfect crystal", "shift_eV": {"r²SCAN": -1.22, "HSE06": -1.25, "PBEsol": -1.19}, "agreement_between_methods": "The three methods agree on the sign. They span 0.06 eV, or 5% of their mean size.", "parts_in_r²SCAN_eV": {"initial_state": -1.28, "screening": 0.06}, "alignment_and_images_included_in_r²SCAN_eV": -0.65, "reference_sites_in_r²SCAN": [{"neighbours": "6 S at 2.40 Å", "Bader_charge_e": 1.26}]}, {"line": "S 2p", "atom": "S8", "which": "of the S at and around the defect, the one with the largest initial-state shift, which is on or near a site of its own, 3.2 Å from the nearest part of the defect", "neighbours_in_r²SCAN": "3 Mo at 2.39 to 2.42 Å", "Bader_charge_in_r²SCAN_e": -0.68, "against": "the line of S in the perfect crystal", "shift_eV": {"r²SCAN": -0.94, "HSE06": -0.98, "PBEsol": -0.9}, "agreement_between_methods": "The three methods agree on the sign. They span 0.08 eV, or 9% of their mean size.", "parts_in_r²SCAN_eV": {"initial_state": -0.93, "screening": -0.01}, "alignment_and_images_included_in_r²SCAN_eV": -0.62, "reference_sites_in_r²SCAN": [{"neighbours": "3 Mo at 2.40 Å", "Bader_charge_e": -0.63}]}], "structure_in_r²SCAN": {"shape": "One C lies 0.72 Å from a 3-fold site of S, with 1 C at 1.66 Å and 3 Mo at 2.03 Å. One C lies 0.72 Å from a 3-fold site of S, with 1 C at 1.66 Å and 3 Mo at 2.03 Å. Those two atoms are 1.66 Å apart.", "largest_force_eV_per_Å": 0.01, "triplet_above_the_closed_shell_at_this_structure_and_k_point_eV": 0.83, "nearest_and_most_shifted_atoms": {"columns": "atom, x, y and z (Å from the defect's middle), Bader charge (e), and initial-state shift (eV; C 1s, Mo 3d and S 2p) from its own site in the perfect crystal, or for one of the defect's own atoms from its reference", "rows": ["C1 0.000 0.000 0.831 -0.83 +0.33", "C2 0.000 0.000 -0.830 -0.83 +0.33", "Mo3 -1.602 0.924 0.000 +1.39 -1.28", "Mo4 0.000 -1.850 0.000 +1.38 -1.28", "Mo5 1.602 0.925 0.000 +1.38 -1.28", "S6 1.573 -2.739 -1.571 -0.68 -0.93", "S7 -3.158 0.005 -1.571 -0.68 -0.93", "S8 -3.158 0.006 1.570 -0.68 -0.93", "S9 -1.572 -2.740 -1.571 -0.67 -0.93", "S10 -1.585 2.733 1.570 -0.68 -0.93", "S11 1.573 -2.739 1.571 -0.68 -0.93", "S12 -1.585 2.732 -1.572 -0.68 -0.93", "S13 3.159 0.006 -1.571 -0.68 -0.93", "S14 -1.572 -2.740 1.571 -0.68 -0.93", "S15 3.159 0.007 1.570 -0.68 -0.93", "S16 1.587 2.733 1.569 -0.68 -0.93"]}, "references": {"C_S(-2)": "One C lies 0.51 Å from a 3-fold site of S, with 3 Mo at 2.02 to 2.03 Å."}, "primitive_cell_Å": ["3.1690 0.0000 0.0000", "-1.5845 2.7444 0.0000", "0.0000 0.0000 12.3240"], "supercell_matrix": [[4, 0, 0], [0, -1, -1], [3, 5, 0]], "nearest_image_Å": 12.7}, "run_times": ["r²SCAN relaxation in VASP, with core levels and a triplet's single point, 2 runs (120 atoms): 680 to 802 s each on 16 vCPUs (AMD EPYC).", "r²SCAN relaxation of the perfect cell in VASP, with core levels (120 atoms): 295 s on 16 vCPUs (AMD EPYC).", "r²SCAN single point in VASP, and its Bader charges in critic2, 3 runs (120 atoms): 277 to 639 s each on 16 vCPUs (AMD EPYC, Intel Xeon).", "r²SCAN single points without a core hole and with each, in VASP, from a semilocal warm-up, 4 runs (120 atoms): 483 to 1,134 s each on 16 vCPUs (AMD EPYC, Intel Xeon).", "HSE06 single point without a core hole, in VASP, from a semilocal warm-up, 3 runs (120 atoms): 1,136 to 1,395 s each on 16 vCPUs (AMD EPYC, Intel Xeon).", "HSE06 single point with a core hole, in VASP, from a semilocal warm-up, 6 runs (120 atoms): 1,240 to 1,892 s each on 16 vCPUs (AMD EPYC, Intel Xeon).", "PBEsol single points without a core hole and with each, in VASP, from a semilocal warm-up, 4 runs (120 atoms): 191 to 508 s each on 16 vCPUs (AMD EPYC, Intel Xeon).", "PBEsol single point without a core hole, in VASP, from a semilocal warm-up (120 atoms): 118 s on 16 vCPUs (AMD EPYC)."]}